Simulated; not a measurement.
{"formula": "MnNbO4", "space_group": "C2/m", "property": "surface energy and band edges", "of": {"face": "(0 0 1)", "termination": "O, with O at 0.24 Å and MnO at 0.45 Å beneath it as cut"}, "method": {"name": "r²SCAN+U (U = 1.7 eV on Mn) on a slab", "program": "dft", "known_error": "Magnets with a gap are untested, and on ten faces of other crystals ionisation energies were on average 0.8 eV too low in r²SCAN and 0.4 eV off in HSE06, and up to 1.7 and 1.1 too low. No slab in those tests had a U."}, "notes": ["The slab was started in the crystal's magnetic order, and no other was tried at the face.", "The moments are sizes, for each element's outermost atoms, however deep those lie. Each is within a sphere whose radius is about 0.4 of its atom's shortest bond, so a change in that bond at the face changes the value by that alone.", "The cut breaks 8.6 Mn–O (2.37 Å) and 8.6 Nb–O (2.40 Å) bonds per nm², for the two new faces together.", "In the slab's middle, the orbitals that have a U started from the crystal's own filling. Near its faces they went on from a thinner slab's, which had started from that too. The free atoms were slightly shaken. The outer ions' other fillings weren't searched, and one may lie lower.", "The slab is bare and stoichiometric. A learned potential (PET-OMat) chose its cut and starting positions, from which r²SCAN+U relaxed it, with its middle held. A reconstruction may have been missed.", "The remaining notes are on the crystal's structure and ground state.", "In our tests on oxides, the gap in r²SCAN with a U missed measured ones by 0.5 eV on average, and was about as often too wide as too narrow.", "r²SCAN+U can choose the wrong magnetic order, or give one to a crystal that really has none."], "caution": "The crystal's structure or ground state is in some doubt; see the notes after the results.", "values": {"surface_energy_J_per_m2": 0.46, "ionisation_energy_eV": 5.93, "electron_affinity_eV": 5.3, "gap_at_face_eV": 0.63, "tensile_surface_stress_averaged_over_directions_N_per_m": 2.7, "outer_atoms_move_out_from_slab_middle_A": {"O": -0.03}, "moment_within_spheres_of_topmost_atoms_μB": {"Mn": 3.33}, "their_moment_within_spheres_in_the_crystal_μB": {"Mn": 3.33}}, "structure": {"cell": {"a": 12.058, "b": 3.858, "c": 6.93, "beta": 106.65}, "sites": [["Mn", "4i", 0.2007, 0, 0.3075], ["Nb", "4i", 0.105, 0, 0.7319], ["O", "4i", 0.0584, 0, 0.3711], ["O", "4i", 0.1314, 0, 0.9955], ["O", "4i", 0.266, 0, 0.6647], ["O", "4i", 0.36, 0, 0.2982]], "relaxed_in": "r²SCAN+U (U = 1.7 eV on Mn)", "starting_structure": "a calculated one from the Alexandria database", "slab": {"atoms": 72, "thickness_A": 19.9, "surface_cell": {"a": 3.86, "b": 12.06, "gamma": 90.0}}}, "ground_state": {"method": "r²SCAN+U", "program": "dft", "energy_above_hull_meV_per_atom": 27, "magnetic_order": "antiferromagnetic"}, "notes_on_the_results": {"notes": ["A calculation of the band edges in HSE06 failed.", "The remaining notes are on the crystal's structure and ground state.", "Another structure of this formula, one built by analogy in space group Cmmm, lies 7 meV per atom below the crystal."]}, "run_times": {"this_property": ["The learned potential PET-OMat, first guess at the structure, which DFT may not use (24 atoms): 11 s on 4 vCPUs (AMD EPYC).", "The learned potential PET-OMat, screening and relaxations of candidate slabs, 4 runs: from 10 s (at most 96 atoms) to 7.1 min (at most 96 atoms, 13 faces) on 16 vCPUs, summing to 12 min.", "r²SCAN+U relaxation in a fixed cell, 11 runs (spin-polarised): from 1.7 min (48 atoms, 12 k-points, cell with vacuum, 6 steps) to 8.6 min (72 atoms, 12 k-points, cell with vacuum, 6 steps) on 16 vCPUs, summing to 45 min.", "r²SCAN+U single point, 14 runs (spin-polarised): from 16 s (48 atoms, 10 k-points, cell with vacuum) to 13 min (216 atoms, 9 k-points, cell with vacuum) on 16 vCPUs, summing to 45 min.", "r²SCAN+U single point with band energies, 6 runs (spin-polarised): from 6 s (24 atoms, 36 k-points, bands at 1 k-point) to 31 min (216 atoms, 9 k-points, bands at 14 k-points, cell with vacuum) on 16 vCPUs, summing to 47 min.", "HSE06 single point with band energies (24 atoms, 36 k-points, bands at 3 k-points, spin-polarised): 2.2 min on 16 vCPUs (Intel Xeon).", "HSE06 single point, unfinished, 3 runs (48 atoms, 10 k-points, spin-polarised, cell with vacuum): 6.7 to 10 h each on 16 vCPUs (Intel Xeon), summing to 27 h.", "Together these used 467 vCPU-hours.", "These runs were for 4 cuts of its faces together."]}}